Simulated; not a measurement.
{"series": "The ions of Ru(CO)4X2, in the gas", "what_changes": "the ligand X", "about": "These values are gathered from the members' own records, and the series may have further members that aren't given here. A pair of members is compared in the methods that have both. The methods disagree on it if two put it in opposite orders, each by more than any stated margin, and it's otherwise too close to tell if one is within that margin. Signs are counted likewise. A percentage is null where the mean size is within the margin. Agreement between methods doesn't show that they're right.", "quantities": [{"quantity": "the vertical ionisation energy, in eV", "methods_and_checks": ["Single points in PySCF, in a triple-zeta basis with diffuse functions (quadruple zeta for CCSD(T)), on ωB97X-D3(BJ) structures, with a shared spin–orbit shift and, unless the value is vertical, zero-point energy. A member may never have been made. The check that follows covers only the members that are marked as within it. On 24 measured vertical ionisation energies of transition metals' compounds (d⁰ and d¹⁰ halides and oxides, metallocenes and two carbonyls), ωB97M-V is off by a mean of 0.22 eV (2.3%), which passes the limit of 5% that was set beforehand, as do its trends."], "members": [{"member": "RuH2(CO)4 (X = H)", "ωB97M-V": 9.68, "PBE0-D3(BJ)": 9.82, "r²SCAN-D4": 9.91, "B2GP-PLYP-D3(BJ)": 9.97}, {"member": "RuF2(CO)4 (X = F)", "ωB97M-V": 9.83, "PBE0-D3(BJ)": 9.79, "r²SCAN-D4": 9.65, "B2GP-PLYP-D3(BJ)": 9.98}, {"member": "RuCl2(CO)4 (X = Cl)", "ωB97M-V": 9.64, "PBE0-D3(BJ)": 9.43, "r²SCAN-D4": 9.3, "B2GP-PLYP-D3(BJ)": 9.48}, {"member": "RuBr2(CO)4 (X = Br)", "ωB97M-V": 9.19, "PBE0-D3(BJ)": 9.02, "r²SCAN-D4": 8.91, "B2GP-PLYP-D3(BJ)": 9.24}, {"member": "RuI2(CO)4 (X = I)", "ωB97M-V": 8.46, "PBE0-D3(BJ)": 8.29, "r²SCAN-D4": 8.24, "B2GP-PLYP-D3(BJ)": 8.46}], "agreement": {"margin": 0.05, "all methods": {"on_each_member's_sign": {"agree": 5, "disagree": 0}, "on_each_pair's_order": {"agree": 8, "disagree": 1, "too_close_to_tell": 1}}, "PBE0-D3(BJ) against ωB97M-V": {"on_each_member's_sign": {"agree": 5, "disagree": 0}, "on_each_pair's_order": {"agree": 8, "disagree": 0, "too_close_to_tell": 2}, "mean_difference": -0.09, "mean_absolute_difference_as_percent_of_the_mean_size": 1.6, "mean_absolute_difference_in_changes_between_members_as_percent_of_their_mean_size": 25.7}, "r²SCAN-D4 against ωB97M-V": {"on_each_member's_sign": {"agree": 5, "disagree": 0}, "on_each_pair's_order": {"agree": 8, "disagree": 1, "too_close_to_tell": 1}, "mean_difference": -0.158, "mean_absolute_difference_as_percent_of_the_mean_size": 2.7, "mean_absolute_difference_in_changes_between_members_as_percent_of_their_mean_size": 38.4}, "B2GP-PLYP-D3(BJ) against ωB97M-V": {"on_each_member's_sign": {"agree": 5, "disagree": 0}, "on_each_pair's_order": {"agree": 8, "disagree": 0, "too_close_to_tell": 2}, "mean_difference": 0.066, "mean_absolute_difference_as_percent_of_the_mean_size": 1.4, "mean_absolute_difference_in_changes_between_members_as_percent_of_their_mean_size": 32.5}}}, {"quantity": "the adiabatic ionisation energy, in eV", "methods_and_checks": ["Single points in PySCF, in a triple-zeta basis with diffuse functions (quadruple zeta for CCSD(T)), on ωB97X-D3(BJ) structures, with a shared spin–orbit shift and, unless the value is vertical, zero-point energy. A member may never have been made. Each ion has the lowest form that any start reached. Other isomers weren't searched for, and may lie lower. The check that follows covers only the members that are marked as within it. On 23 measured adiabatic ionisation energies of transition metals' compounds (small oxides, carbonyls, Cp compounds and three monofluorides), ωB97M-V is off by a mean of 0.22 eV (2.9%), which passes the limit of 5% that was set beforehand, as do its trends."], "members": [{"member": "RuH2(CO)4 (X = H)", "note": "RuH2(CO)4⁺ has 1 new H–H contact at a bonding distance (0.80 Å). So this value isn't comparable with an intact ion's.", "ωB97M-V": 8.0, "PBE0-D3(BJ)": 8.11, "r²SCAN-D4": 8.31, "B2GP-PLYP-D3(BJ)": 8.24}, {"member": "RuF2(CO)4 (X = F)", "ωB97M-V": 9.17, "PBE0-D3(BJ)": 9.32, "r²SCAN-D4": 9.36, "B2GP-PLYP-D3(BJ)": 9.51}, {"member": "RuCl2(CO)4 (X = Cl)", "ωB97M-V": 9.16, "PBE0-D3(BJ)": 9.09, "r²SCAN-D4": 9.12, "B2GP-PLYP-D3(BJ)": 9.25}, {"member": "RuBr2(CO)4 (X = Br)", "ωB97M-V": 8.62, "PBE0-D3(BJ)": 8.58, "r²SCAN-D4": 8.64, "B2GP-PLYP-D3(BJ)": 8.71}, {"member": "RuI2(CO)4 (X = I)", "note": "RuI2(CO)4⁺ has 1 new I–I contact at a bonding distance (3.06 Å). So this value isn't comparable with an intact ion's.", "ωB97M-V": 8.03, "PBE0-D3(BJ)": 7.98, "r²SCAN-D4": 8.04, "B2GP-PLYP-D3(BJ)": 8.07}], "agreement": {"margin": 0.05, "all methods": {"on_each_member's_sign": {"agree": 5, "disagree": 0}, "on_each_pair's_order": {"agree": 8, "disagree": 0, "too_close_to_tell": 2}}, "PBE0-D3(BJ) against ωB97M-V": {"on_each_member's_sign": {"agree": 5, "disagree": 0}, "on_each_pair's_order": {"agree": 8, "disagree": 0, "too_close_to_tell": 2}, "mean_difference": 0.02, "mean_absolute_difference_as_percent_of_the_mean_size": 1.0, "mean_absolute_difference_in_changes_between_members_as_percent_of_their_mean_size": 17.3}, "r²SCAN-D4 against ωB97M-V": {"on_each_member's_sign": {"agree": 5, "disagree": 0}, "on_each_pair's_order": {"agree": 8, "disagree": 0, "too_close_to_tell": 2}, "mean_difference": 0.098, "mean_absolute_difference_as_percent_of_the_mean_size": 1.3, "mean_absolute_difference_in_changes_between_members_as_percent_of_their_mean_size": 25.4}, "B2GP-PLYP-D3(BJ) against ωB97M-V": {"on_each_member's_sign": {"agree": 5, "disagree": 0}, "on_each_pair's_order": {"agree": 8, "disagree": 0, "too_close_to_tell": 2}, "mean_difference": 0.16, "mean_absolute_difference_as_percent_of_the_mean_size": 1.9, "mean_absolute_difference_in_changes_between_members_as_percent_of_their_mean_size": 21.6}}}, {"quantity": "the adiabatic electron affinity, in eV", "methods_and_checks": ["Single points in PySCF, in a triple-zeta basis with diffuse functions (quadruple zeta for CCSD(T)), on ωB97X-D3(BJ) structures, with a shared spin–orbit shift and, unless the value is vertical, zero-point energy. A member may never have been made. Each ion has the lowest form that any start reached. Other isomers weren't searched for, and may lie lower. The check that follows covers only the members that are marked as within it. On 36 measured adiabatic electron affinities of transition metals' compounds (mostly oxides and carbonyls, with only two halides), ωB97M-V is off by a mean of 0.20 eV (9.8%), which passes the limit of 12% that was set beforehand, as do its trends."], "members": [{"member": "RuH2(CO)4 (X = H)", "ωB97M-V": 0.19, "PBE0-D3(BJ)": 0.42, "r²SCAN-D4": 0.61, "B2GP-PLYP-D3(BJ)": 0.34}, {"member": "RuF2(CO)4 (X = F)", "note": "RuF2(CO)4⁻ has 1 stretched or broken Ru–C bond (3.50 Å). Without the long bond, its pieces are C3F2O3Ru (Hirshfeld charge -0.91) and CO (Hirshfeld charge -0.09). So this value isn't comparable with an intact ion's. The methods disagree on the form of RuF2(CO)4⁻: another is lower in PBE0-D3(BJ) and r²SCAN-D4, by up to 0.24 eV.", "ωB97M-V": 1.52, "PBE0-D3(BJ)": 1.65, "r²SCAN-D4": 1.75, "B2GP-PLYP-D3(BJ)": 1.77}, {"member": "RuCl2(CO)4 (X = Cl)", "note": "RuCl2(CO)4⁻ has 1 stretched or broken Ru–C bond (3.52 Å). Without the long bond, its pieces are C3Cl2O3Ru (Hirshfeld charge -0.93) and CO (Hirshfeld charge -0.07). So this value isn't comparable with an intact ion's. The methods disagree on the form of RuCl2(CO)4⁻: another is lower in r²SCAN-D4, by up to 0.19 eV.", "ωB97M-V": 1.68, "PBE0-D3(BJ)": 1.74, "r²SCAN-D4": 1.83, "B2GP-PLYP-D3(BJ)": 1.81}, {"member": "RuBr2(CO)4 (X = Br)", "note": "RuBr2(CO)4⁻ has 1 stretched or broken Ru–C bond (3.51 Å). Without the long bond, its pieces are C3Br2O3Ru (Hirshfeld charge -0.93) and CO (Hirshfeld charge -0.07). So this value isn't comparable with an intact ion's. The methods disagree on the form of RuBr2(CO)4⁻: another is lower in r²SCAN-D4, by up to 0.11 eV.", "ωB97M-V": 1.69, "PBE0-D3(BJ)": 1.72, "r²SCAN-D4": 1.8, "B2GP-PLYP-D3(BJ)": 1.77}, {"member": "RuI2(CO)4 (X = I)", "ωB97M-V": 1.77, "PBE0-D3(BJ)": 1.91, "r²SCAN-D4": 2.11, "B2GP-PLYP-D3(BJ)": 1.81}], "agreement": {"margin": 0.05, "all methods": {"on_each_member's_sign": {"agree": 5, "disagree": 0}, "on_each_pair's_order": {"agree": 4, "disagree": 0, "too_close_to_tell": 6}}, "PBE0-D3(BJ) against ωB97M-V": {"on_each_member's_sign": {"agree": 5, "disagree": 0}, "on_each_pair's_order": {"agree": 9, "disagree": 0, "too_close_to_tell": 1}, "mean_difference": 0.118, "mean_absolute_difference_as_percent_of_the_mean_size": 8.6, "mean_absolute_difference_in_changes_between_members_as_percent_of_their_mean_size": 14.4}, "r²SCAN-D4 against ωB97M-V": {"on_each_member's_sign": {"agree": 5, "disagree": 0}, "on_each_pair's_order": {"agree": 8, "disagree": 0, "too_close_to_tell": 2}, "mean_difference": 0.25, "mean_absolute_difference_as_percent_of_the_mean_size": 18.2, "mean_absolute_difference_in_changes_between_members_as_percent_of_their_mean_size": 24.3}, "B2GP-PLYP-D3(BJ) against ωB97M-V": {"on_each_member's_sign": {"agree": 5, "disagree": 0}, "on_each_pair's_order": {"agree": 4, "disagree": 0, "too_close_to_tell": 6}, "mean_difference": 0.13, "mean_absolute_difference_as_percent_of_the_mean_size": 9.5, "mean_absolute_difference_in_changes_between_members_as_percent_of_their_mean_size": 14.7}}}, {"quantity": "the peak of the total cross section for ionisation by electrons, in Å²", "methods_and_checks": ["The binary-encounter-Bethe (BEB) model, on PySCF's Hartree–Fock orbitals with its threshold moved to DFT's ionisation energy, or on G₀W₀'s levels from ωB97X-D3(BJ). Both have core potentials beyond Ne. On 1 measured peak cross section of a transition metal's compound, BEB on Hartree–Fock's levels is off by 0.30 Å² (2.0%), but that is too few to judge."], "members": [{"member": "RuH2(CO)4 (X = H)", "BEB on Hartree–Fock's levels": 15.3, "BEB on G₀W₀'s levels": 18.1}, {"member": "RuF2(CO)4 (X = F)", "BEB on Hartree–Fock's levels": 15.8, "BEB on G₀W₀'s levels": 19.3}, {"member": "RuCl2(CO)4 (X = Cl)", "BEB on Hartree–Fock's levels": 20.3, "BEB on G₀W₀'s levels": 24.1}, {"member": "RuBr2(CO)4 (X = Br)", "BEB on Hartree–Fock's levels": 21.9, "BEB on G₀W₀'s levels": 25.7}, {"member": "RuI2(CO)4 (X = I)", "BEB on Hartree–Fock's levels": 24.0, "BEB on G₀W₀'s levels": 27.9}], "agreement": {"BEB on G₀W₀'s levels against BEB on Hartree–Fock's levels": {"on_each_member's_sign": {"agree": 5, "disagree": 0}, "on_each_pair's_order": {"agree": 10, "disagree": 0}, "mean_difference": 3.56, "mean_absolute_difference_as_percent_of_the_mean_size": 18.3, "mean_absolute_difference_in_changes_between_members_as_percent_of_their_mean_size": 10.6}}}, {"quantity": "the mean static electronic polarisability, in Å³", "methods_and_checks": ["ωB97M-V without its VV10 term, in PySCF, with all electrons in x2c-TZVPPall and diffuse functions. The polarisability is the electronic part alone, from the dipole in small static fields. The check that follows covers only the members that are marked as within it. On 16 measured polarisabilities (of hydrides, halides, three metallocenes and OsO4), ωB97M-V is off by a mean of 0.31 Å³ (3.6%), which passes the limit of 6% that was set beforehand, as do its trends."], "members": [{"member": "RuH2(CO)4 (X = H)", "ωB97M-V": 14.3}, {"member": "RuF2(CO)4 (X = F)", "ωB97M-V": 13.7}, {"member": "RuCl2(CO)4 (X = Cl)", "ωB97M-V": 18.1}, {"member": "RuBr2(CO)4 (X = Br)", "ωB97M-V": 20.4}, {"member": "RuI2(CO)4 (X = I)", "ωB97M-V": 24.4}]}]}